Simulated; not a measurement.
{"formula": "Co5B2P", "space_group": "I4/mcm", "property": "plasma frequency and Fermi velocity", "method": {"name": "r²SCAN", "program": "The DFT code and BoltzTraP2 26.3.1", "known_error": "In our tests on 28 metals, its plasma frequencies missed the measured ones by 13% in the median and were mostly too high, most of all in the magnets Fe and FeSn, at 1.7 and 2.6 times the measured."}, "notes": ["BoltzTraP2 interpolated the bands from 905 irreducible k-points. The sums over the Fermi surface are at 300 K, without spin–orbit coupling. The plasma frequency is Drude's, unscreened. All electrons are taken to have one mean free path λ, which isn't calculated. Correlations that make electrons heavier are left out.", "These are the figures of the magnetic order that is given, and can change much with that order.", "The remaining notes are on the crystal's structure and ground state.", "r²SCAN puts the magnetic metals Cr, Fe and Co too low in energy beside many of their compounds, so one that has been made can seem unstable, most of all where that element is among its competing phases.", "r²SCAN can give a metal moments that are too large, or that the real one lacks, and can choose the wrong order."], "values": {"plasma_frequency_eV": 3.05, "rms_fermi_velocity_1e5_m_per_s": 2.69, "resistivity_times_mean_free_path_1e-16_ohm_m2": 19.6, "lowest_plasma_frequency_eV": 2.82, "highest_plasma_frequency_eV": 3.16, "resistivity_times_mean_free_path_along_best_axis_1e-16_ohm_m2": 18.5, "resistivity_times_mean_free_path_along_worst_axis_1e-16_ohm_m2": 22.3, "spin_polarisation_of_current_percent": 83}, "structure": {"cell": {"a": 5.439, "c": 9.88}, "sites": [["Co", "4c", 0, 0, 0], ["Co", "16l", 0.1649, 0.6649, 0.1396], ["B", "8h", 0.3776, 0.8776, 0], ["P", "4a", 0, 0, 0.25]], "relaxed_in": "r²SCAN", "starting_structure": "a calculated one from the Materials Project"}, "ground_state": {"method": "r²SCAN", "program": "dft", "energy_above_hull_meV_per_atom": 62, "magnetic_order": "ferromagnetic"}, "notes_on_the_results": {"notes": ["The plasma frequency is 3.16 eV in the ab plane and 2.82 along c, with a root mean square of 3.05.", "The resistivity times λ is 18.5 × 10⁻¹⁶ Ω m² in the ab plane and 22.3 along c, with a harmonic mean of 19.6.", "The mean plasma frequency is 2.92 eV for the majority spin and 0.89 eV for the minority spin, which add in squares. In these sums the two spins have 0.17 and 0.28 states per eV and atom, with root-mean-square velocities of 4.15 and 1.00 × 10⁵ m/s. With one relaxation time, the current's spin polarisation is 83%, in favour of the majority spin."]}, "run_times": {"this_property": ["r²SCAN single point with band energies, 9 runs (16 atoms, 600 k-points, spin-polarised): from 15 s (bands at 66 k-points) to 48 s (bands at 320 k-points) on 16 vCPUs (AMD EPYC), summing to 4.8 min.", "BoltzTraP2, band interpolation and Boltzmann transport, 4 runs (16 atoms, 17 bands): from 8 s (153 irreducible k-points) to 15 s (905 irreducible k-points) on 4 vCPUs (AMD EPYC), summing to 43 s.", "Together these used 80 vCPU-minutes."]}}